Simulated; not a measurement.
{"series": "Selective deposition: a molecule's loss from a layer of Si(nPr)(OMe)₃ [trimethoxy(propyl)silane] on TiN(111), with a full layer of O in the places of the next N, and H on one O in three, by each co-reactant", "what_changes": "the co-reactant", "about": "These values are gathered from the members' own records, and the series may have further members that aren't given here. A pair of members is compared in the methods that have both. The methods disagree on it if two put it in opposite orders, each by more than any stated margin, and it's otherwise too close to tell if one is within that margin. Signs are counted likewise. A percentage is null where the mean size is within the margin. Agreement between methods doesn't show that they're right.", "quantities": [{"quantity": "the energy of the fastest reaction's top, from the reactants, in eV", "methods_and_checks": ["Each member is the first loss from one small, full layer, of a molecule from its better-held half (or of the nearest pairs, for a disulfide). A molecule's going back as it came is left out of the losses by heat. Which sorts were searched depends on what lies near those molecules, such as a proton of the face's, so a difference between members may be their packings' doing. A lower path, or another reaction altogether, may exist. Plane-wave PAW DFT on slabs in the DFT code. Learned potentials proposed the structures, r²SCAN+rVV10 converged them, and any other method is a single point on those. Energies have no zero-point terms. The fastest of the searched reactions is taken for each member, by transition-state theory at 250 °C and 10 Pa, so its sort can change along the series. No rate can exceed the gas's collisions with a site. A star marks what is bound to the surface, and an amorphous face is one small patch, whose sites may not be typical. A product can fall back until its by-product leaves, or until a further step uses it up, which is assumed to take a second. An H atom that splits off an arriving molecule on a metal is assumed not to return. This method's transition states missed our check against measurements: r²SCAN+rVV10 put 18 of 19, mostly of small molecules on silicon and metals, lower against the gas than experiments do, and was off by 0.38 eV on average (76% of their mean size, or 3.7 decades in a rate at 250 °C), and rev-vdW-DF2 by 0.30 eV (59%). A second check judged r²SCAN+rVV10's mean errors by pass marks that we fixed beforehand. Its measurements are mostly of small molecules, and its desorptions mostly of weakly bound ones, near 200 K. The 55 free-energy barriers to desorption from metals were 22% off, mostly too high, which passes, but is no better than guessing one value for all (rev-vdW-DF2 was 30% off, mostly too low, and misses). Without Au and Ag r²SCAN+rVV10's error is 32%, which would miss. The 31 on bare oxides and graphite were 18% off, which passes (rev-vdW-DF2 was 29% off, and misses). The 20 prefactors of desorption were 1.5 decades off, mostly too high, which only just passes, but is no better than guessing one value for all. The 16 free-energy barriers to a first reaction on metals were 26% off, mostly too low, which misses (rev-vdW-DF2 was 26% off, mostly too low, and misses). The 14 free-energy barriers to a layer's decomposition on metals were 51% off, mostly too high, which misses, and is no better than guessing one value for all (rev-vdW-DF2 was 50% off, and misses). The worst was four times too high, in a perfect layer that left its fragments no free site, and 3 more layers gave no value. The 10 chances that a precursor reacts at a collision were 4.2 decades off, too high in 8, which misses, and is no better than guessing one value for all (rev-vdW-DF2 was 4.0 decades off, too high in 8, and misses). About half of those references are our estimates from the dose that saturates a face, whereas the calculation is for its best site. The 12 chances that H₂ or CH₄ reacts at a collision with a metal were 1.6 decades off, too high in 12, which passes (rev-vdW-DF2 was 1.0 decades off, too high in 10, and passes). The 43 full layers' densities were 27% off, which misses. On metals the outcome was right for 42 of 43 molecules that react on heating, and 18 of 27 that leave whole, which misses. Another 5 of its slowest cases hadn't ended. No rate was checked for a precursor of Mo, Ru or Hf, on a native oxide, or for any precursor on a layer. These are calculated steps on ideal slabs, and no forecast of whether or where a film grows, even where the methods agree. A rule that we built on such steps called 22 of 50 published cases of selective deposition rightly (44%), where always saying “no selectivity” gets 25. Our oxidised TiN ends in a closed, ordered layer, in which each O is bonded to three Ti, with no terminal OH or open Ti. In r²SCAN+rVV10 at 250 °C, eight inhibitors reacted 3 to 26 decades more slowly on it than on our amorphous TiO₂, so a real, disordered oxide on TiN may be far more reactive."], "members": [{"member": "H₂ [hydrogen]", "note": "C₅H₁₃O₃Si* + H₂ → C₅H₁₄O₃Si + H*. Its cell is the wider one.", "r²SCAN+rVV10": 2.39, "rev-vdW-DF2": 2.38, "optB88-vdW": 2.43}, {"member": "H₂O [water]", "note": "C₅H₁₃O₃Si* + H₂O → C₅H₁₄O₃Si + OH*. A stretch of its way has no located saddle, and a higher one may lie there. Its cell is the wider one.", "r²SCAN+rVV10": 1.78, "rev-vdW-DF2": 1.82, "optB88-vdW": 1.84}], "agreement": {"margin": 0.03, "all methods": {"on_each_member's_sign": {"agree": 2, "disagree": 0}, "on_each_pair's_order": {"agree": 1, "disagree": 0}}, "rev-vdW-DF2 against r²SCAN+rVV10": {"on_each_member's_sign": {"agree": 2, "disagree": 0}, "on_each_pair's_order": {"agree": 1, "disagree": 0}, "mean_difference": 0.015, "mean_absolute_difference_as_percent_of_the_mean_size": 1.2, "mean_absolute_difference_in_changes_between_members_as_percent_of_their_mean_size": 8.2}, "optB88-vdW against r²SCAN+rVV10": {"on_each_member's_sign": {"agree": 2, "disagree": 0}, "on_each_pair's_order": {"agree": 1, "disagree": 0}, "mean_difference": 0.05, "mean_absolute_difference_as_percent_of_the_mean_size": 2.4, "mean_absolute_difference_in_changes_between_members_as_percent_of_their_mean_size": 3.3}}}, {"quantity": "the fastest reaction's barrier from the bound molecule, in eV", "methods_and_checks": ["Each member is the first loss from one small, full layer, of a molecule from its better-held half (or of the nearest pairs, for a disulfide). A molecule's going back as it came is left out of the losses by heat. Which sorts were searched depends on what lies near those molecules, such as a proton of the face's, so a difference between members may be their packings' doing. A lower path, or another reaction altogether, may exist. Plane-wave PAW DFT on slabs in the DFT code. Learned potentials proposed the structures, r²SCAN+rVV10 converged them, and any other method is a single point on those. Energies have no zero-point terms. The fastest of the searched reactions is taken for each member, by transition-state theory at 250 °C and 10 Pa, so its sort can change along the series. No rate can exceed the gas's collisions with a site. A star marks what is bound to the surface, and an amorphous face is one small patch, whose sites may not be typical. A product can fall back until its by-product leaves, or until a further step uses it up, which is assumed to take a second. An H atom that splits off an arriving molecule on a metal is assumed not to return. This method's transition states missed our check against measurements: r²SCAN+rVV10 put 18 of 19, mostly of small molecules on silicon and metals, lower against the gas than experiments do, and was off by 0.38 eV on average (76% of their mean size, or 3.7 decades in a rate at 250 °C), and rev-vdW-DF2 by 0.30 eV (59%). A second check judged r²SCAN+rVV10's mean errors by pass marks that we fixed beforehand. Its measurements are mostly of small molecules, and its desorptions mostly of weakly bound ones, near 200 K. The 55 free-energy barriers to desorption from metals were 22% off, mostly too high, which passes, but is no better than guessing one value for all (rev-vdW-DF2 was 30% off, mostly too low, and misses). Without Au and Ag r²SCAN+rVV10's error is 32%, which would miss. The 31 on bare oxides and graphite were 18% off, which passes (rev-vdW-DF2 was 29% off, and misses). The 20 prefactors of desorption were 1.5 decades off, mostly too high, which only just passes, but is no better than guessing one value for all. The 16 free-energy barriers to a first reaction on metals were 26% off, mostly too low, which misses (rev-vdW-DF2 was 26% off, mostly too low, and misses). The 14 free-energy barriers to a layer's decomposition on metals were 51% off, mostly too high, which misses, and is no better than guessing one value for all (rev-vdW-DF2 was 50% off, and misses). The worst was four times too high, in a perfect layer that left its fragments no free site, and 3 more layers gave no value. The 10 chances that a precursor reacts at a collision were 4.2 decades off, too high in 8, which misses, and is no better than guessing one value for all (rev-vdW-DF2 was 4.0 decades off, too high in 8, and misses). About half of those references are our estimates from the dose that saturates a face, whereas the calculation is for its best site. The 12 chances that H₂ or CH₄ reacts at a collision with a metal were 1.6 decades off, too high in 12, which passes (rev-vdW-DF2 was 1.0 decades off, too high in 10, and passes). The 43 full layers' densities were 27% off, which misses. On metals the outcome was right for 42 of 43 molecules that react on heating, and 18 of 27 that leave whole, which misses. Another 5 of its slowest cases hadn't ended. No rate was checked for a precursor of Mo, Ru or Hf, on a native oxide, or for any precursor on a layer. These are calculated steps on ideal slabs, and no forecast of whether or where a film grows, even where the methods agree. A rule that we built on such steps called 22 of 50 published cases of selective deposition rightly (44%), where always saying “no selectivity” gets 25. Our oxidised TiN ends in a closed, ordered layer, in which each O is bonded to three Ti, with no terminal OH or open Ti. In r²SCAN+rVV10 at 250 °C, eight inhibitors reacted 3 to 26 decades more slowly on it than on our amorphous TiO₂, so a real, disordered oxide on TiN may be far more reactive."], "members": [{"member": "H₂ [hydrogen]", "note": "C₅H₁₃O₃Si* + H₂ → C₅H₁₄O₃Si + H*. Its cell is the wider one.", "r²SCAN+rVV10": 2.51, "rev-vdW-DF2": 2.49, "optB88-vdW": 2.58}, {"member": "H₂O [water]", "note": "C₅H₁₃O₃Si* + H₂O → C₅H₁₄O₃Si + OH*. A stretch of its way has no located saddle, and a higher one may lie there. Its cell is the wider one.", "r²SCAN+rVV10": 2.48, "rev-vdW-DF2": 2.46, "optB88-vdW": 2.55}], "agreement": {"margin": 0.03, "all methods": {"on_each_member's_sign": {"agree": 2, "disagree": 0}, "on_each_pair's_order": {"agree": 0, "disagree": 0, "too_close_to_tell": 1}}, "rev-vdW-DF2 against r²SCAN+rVV10": {"on_each_member's_sign": {"agree": 2, "disagree": 0}, "on_each_pair's_order": {"agree": 0, "disagree": 0, "too_close_to_tell": 1}, "mean_difference": -0.02, "mean_absolute_difference_as_percent_of_the_mean_size": 0.8, "mean_absolute_difference_in_changes_between_members_as_percent_of_their_mean_size": null}, "optB88-vdW against r²SCAN+rVV10": {"on_each_member's_sign": {"agree": 2, "disagree": 0}, "on_each_pair's_order": {"agree": 0, "disagree": 0, "too_close_to_tell": 1}, "mean_difference": 0.07, "mean_absolute_difference_as_percent_of_the_mean_size": 2.8, "mean_absolute_difference_in_changes_between_members_as_percent_of_their_mean_size": null}}}, {"quantity": "the fastest reaction's effective free-energy barrier G at 250 °C and 10 Pa, in eV, such that its rate for a site is (kT/h) exp(−G/kT)", "methods_and_checks": ["Each member is the first loss from one small, full layer, of a molecule from its better-held half (or of the nearest pairs, for a disulfide). A molecule's going back as it came is left out of the losses by heat. Which sorts were searched depends on what lies near those molecules, such as a proton of the face's, so a difference between members may be their packings' doing. A lower path, or another reaction altogether, may exist. Plane-wave PAW DFT on slabs in the DFT code. Learned potentials proposed the structures, r²SCAN+rVV10 converged them, and any other method is a single point on those. Energies have no zero-point terms. The fastest of the searched reactions is taken for each member, by transition-state theory at 250 °C and 10 Pa, so its sort can change along the series. No rate can exceed the gas's collisions with a site. A star marks what is bound to the surface, and an amorphous face is one small patch, whose sites may not be typical. A product can fall back until its by-product leaves, or until a further step uses it up, which is assumed to take a second. An H atom that splits off an arriving molecule on a metal is assumed not to return. This method's transition states missed our check against measurements: r²SCAN+rVV10 put 18 of 19, mostly of small molecules on silicon and metals, lower against the gas than experiments do, and was off by 0.38 eV on average (76% of their mean size, or 3.7 decades in a rate at 250 °C), and rev-vdW-DF2 by 0.30 eV (59%). A second check judged r²SCAN+rVV10's mean errors by pass marks that we fixed beforehand. Its measurements are mostly of small molecules, and its desorptions mostly of weakly bound ones, near 200 K. The 55 free-energy barriers to desorption from metals were 22% off, mostly too high, which passes, but is no better than guessing one value for all (rev-vdW-DF2 was 30% off, mostly too low, and misses). Without Au and Ag r²SCAN+rVV10's error is 32%, which would miss. The 31 on bare oxides and graphite were 18% off, which passes (rev-vdW-DF2 was 29% off, and misses). The 20 prefactors of desorption were 1.5 decades off, mostly too high, which only just passes, but is no better than guessing one value for all. The 16 free-energy barriers to a first reaction on metals were 26% off, mostly too low, which misses (rev-vdW-DF2 was 26% off, mostly too low, and misses). The 14 free-energy barriers to a layer's decomposition on metals were 51% off, mostly too high, which misses, and is no better than guessing one value for all (rev-vdW-DF2 was 50% off, and misses). The worst was four times too high, in a perfect layer that left its fragments no free site, and 3 more layers gave no value. The 10 chances that a precursor reacts at a collision were 4.2 decades off, too high in 8, which misses, and is no better than guessing one value for all (rev-vdW-DF2 was 4.0 decades off, too high in 8, and misses). About half of those references are our estimates from the dose that saturates a face, whereas the calculation is for its best site. The 12 chances that H₂ or CH₄ reacts at a collision with a metal were 1.6 decades off, too high in 12, which passes (rev-vdW-DF2 was 1.0 decades off, too high in 10, and passes). The 43 full layers' densities were 27% off, which misses. On metals the outcome was right for 42 of 43 molecules that react on heating, and 18 of 27 that leave whole, which misses. Another 5 of its slowest cases hadn't ended. No rate was checked for a precursor of Mo, Ru or Hf, on a native oxide, or for any precursor on a layer. These are calculated steps on ideal slabs, and no forecast of whether or where a film grows, even where the methods agree. A rule that we built on such steps called 22 of 50 published cases of selective deposition rightly (44%), where always saying “no selectivity” gets 25. Our oxidised TiN ends in a closed, ordered layer, in which each O is bonded to three Ti, with no terminal OH or open Ti. In r²SCAN+rVV10 at 250 °C, eight inhibitors reacted 3 to 26 decades more slowly on it than on our amorphous TiO₂, so a real, disordered oxide on TiN may be far more reactive."], "members": [{"member": "H₂ [hydrogen]", "note": "C₅H₁₃O₃Si* + H₂ → C₅H₁₄O₃Si + H*. In r²SCAN+rVV10 that rate is 10^-21.2 s⁻¹. Its cell is the wider one.", "r²SCAN+rVV10": 3.55, "rev-vdW-DF2": 3.54, "optB88-vdW": 3.59}, {"member": "H₂O [water]", "note": "C₅H₁₃O₃Si* + H₂O → C₅H₁₄O₃Si + OH*. A stretch of its way has no located saddle, and a higher one may lie there. In r²SCAN+rVV10 that rate is 10^-15.9 s⁻¹. Its cell is the wider one.", "r²SCAN+rVV10": 3.01, "rev-vdW-DF2": 3.04, "optB88-vdW": 3.07}], "agreement": {"margin": 0.05, "all methods": {"on_each_member's_sign": {"agree": 2, "disagree": 0}, "on_each_pair's_order": {"agree": 1, "disagree": 0}}, "rev-vdW-DF2 against r²SCAN+rVV10": {"on_each_member's_sign": {"agree": 2, "disagree": 0}, "on_each_pair's_order": {"agree": 1, "disagree": 0}, "mean_difference": 0.01, "mean_absolute_difference_as_percent_of_the_mean_size": 0.6, "mean_absolute_difference_in_changes_between_members_as_percent_of_their_mean_size": 7.4}, "optB88-vdW against r²SCAN+rVV10": {"on_each_member's_sign": {"agree": 2, "disagree": 0}, "on_each_pair's_order": {"agree": 1, "disagree": 0}, "mean_difference": 0.05, "mean_absolute_difference_as_percent_of_the_mean_size": 1.5, "mean_absolute_difference_in_changes_between_members_as_percent_of_their_mean_size": 3.7}}}]}